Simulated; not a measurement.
{"formula": "Ga4SnSb2Se", "space_group": "I-42m", "property": "point defect", "of": {"defect": "Sb vacancy"}, "method": {"name": "DD-RSH-CAM supercell at one k-point, with the atoms held where r²SCAN+rVV10 left them after a search in PBEsol, and corrected for its size", "program": "VASP 6.6.1, with our DFT code for the band gap and the permittivities, and pydefect 0.10.1 for the correction", "known_error": "Seven anion vacancies' levels were 0.2 eV from measured ones on average."}, "notes": ["Those differ slightly, which adds to the error of any difference between the runs, and can by itself fail a check.", "VASP then ran DD-RSH-CAM on six of the defect's structures and on the perfect cell, with the atoms held. Those are the states that were stable in r²SCAN or might become so, and the hybrid hasn't tested any other charge. The valence-band top is the perfect cell's highest level, moved by r²SCAN's step from its k-point to the true top, and the gap of 0.7 eV is DD-RSH-CAM's by our DFT code. These values leave out spin–orbit coupling, which narrows the ground state's gap by 0.12 eV. DD-RSH-CAM's share of exact exchange falls from 100% at short range to 6% at long range, which is the inverse of the crystal's electronic permittivity, and is half way between at 0.4 Å.", "Only the nearest neighbours are listed, so longer bonds may be left out.", "The remaining notes are on the crystal's structure and ground state.", "The ground state's two gaps alone don't show whether spin–orbit coupling has inverted the bands.", "With spin–orbit coupling a gap in r²SCAN+rVV10 is usually too narrow, unless the bands are inverted, so it needn't be nearer the real one than the gap without."], "caution": "Some of these results are doubtful; see the notes after them.", "structure": {"cell": {"a": 6.032, "c": 12.081}, "sites": [["Ga", "8i", 0.2473, 0.2473, 0.3778], ["Sn", "2a", 0, 0, 0], ["Sb", "4d", 0, 0.5, 0.25], ["Se", "2b", 0, 0, 0.5]], "relaxed_in": "r²SCAN+rVV10", "starting_structure": "a calculated one from the Alexandria database"}, "values": {"host_band_gap_eV": 0.75, "stable_charges": [1, 0, -1], "transition_levels": [{"charges": "+1/0", "above_valence_band_eV": null, "below_conduction_band_eV": null}, {"charges": "0/-1", "above_valence_band_eV": null, "below_conduction_band_eV": null}]}, "ground_state": {"method": "r²SCAN+rVV10", "program": "our DFT code", "energy_above_hull_meV_per_atom": 47, "magnetic_order": "none"}, "notes_on_the_results": {"notes": ["Charges from +3 to −3 were calculated, in a supercell of 48 atoms whose images lie 11.3 Å apart. There, at one mean-value k-point, away from Γ, VASP relaxed 20 defect structures with PBEsol, and then, with r²SCAN+rVV10, the best at each charge that the defect held. A relaxation stops, often at its first step in the second functional, once it is predicted to gain under 4 meV more in the first or 8 meV in the second, and that gain is counted. One that runs out of steps may have up to 50 meV left. The size correction (after Kumagai and Oba) uses a static permittivity of 16.0 to 17.5 by axis, from our DFT code's perturbation theory with r²SCAN. That functional gives this crystal a direct gap of only 0.35 eV, so the permittivity is a rough one, from a coarse k-mesh that avoids the points of high symmetry.", "A carrier is widely spread in the hybrid. In so small a cell its exchange with itself and the size correction then make its level too deep, so that isn't settled. In our tests such acceptors came out 0.15 to 0.35 eV deeper than measured.", "As the Fermi level rises through the gap, the defect's charge goes from +1 to 0, then −1. (+1/0) isn't settled, and came out 0.10 eV above the valence-band top and 0.64 eV below the conduction-band bottom. (0/−1) isn't settled, and came out 0.13 eV above the valence-band top and 0.62 eV below the conduction-band bottom.", "Counting from the valence-band top, the study from r²SCAN+rVV10's energies, in HSE06's gap of 0.7 eV, has (0/−1) shallow, about 0.019 eV from the valence-band top by a hydrogen-like model; (−1/−2) at 0.61 eV; (−2/−3) at 0.66 eV. That puts (−1/−2) 0.06 eV and (−2/−3) 0.01 eV below HSE06's conduction-band bottom.", "At a charge of +1, its 4 nearest Ga (at first 2.63 Å away) move by up to 0.5 Å outwards and 0.6 Å inwards. At a charge of 0, with one unpaired electron and 43% of the atoms' spin on one Sn, two Ga and one Sb, one Ga atom nearby moves 1.6 Å towards the site, and then has 2 Ga at 2.55 to 2.76 Å, 1 Sn at 2.73 Å and 1 Sb at 2.92 Å. At a charge of −1, one Ga atom nearby moves 1.4 Å, and then has 1 Ga at 2.59 Å, 1 Sn at 2.66 Å and 1 Sb at 2.73 Å, while one other Ga atom moves 1.4 Å.", "At a charge of 0 a carrier has a wide orbital, which in so small a cell gains up to 0.12 eV too much by exchange with itself, so it may be bound that much less.", "The remaining notes are on the crystal's structure and ground state.", "In r²SCAN+rVV10, a gap as narrow as this crystal's is often half the real one, or less."]}, "run_times": {"this_property": ["Our DFT code, r²SCAN DFPT permittivity and Born charges with their ground state (8 atoms, 200 k-points, further k-points of its own for the field's response): 15 min on 4 vCPUs (AMD EPYC 7R43).", "Our DFT code, RPA@r²SCAN dielectric matrix at one q-point with its ground state (8 atoms, 4 k-points, 917 empty bands, 150 eV screening cutoff): 17 s on 16 vCPUs (AMD EPYC).", "Our DFT code, DD-RSH-CAM single point (8 atoms, 75 k-points): 34 s on 16 vCPUs (AMD EPYC).", "Our DFT code, DD-RSH-CAM's screened stand-in single point with band energies (8 atoms, 75 k-points, bands at 2 k-points): 46 s on 16 vCPUs (AMD EPYC).", "Our DFT code, r²SCAN single point, 2 runs (8 atoms): 7 s (75 k-points) and 12 s (200 k-points) on 4 vCPUs (AMD EPYC).", "Our DFT code, r²SCAN single point with band energies, 4 runs (8 atoms, 5×5×5 k-mesh): from 6 s (bands at 4 k-points) to 19 s (bands at 70 k-points) on 4 vCPUs, summing to 44 s.", "Our DFT code, HSE06 single point with band energies (8 atoms, 75 k-points, bands at 2 k-points): 41 s on 16 vCPUs (AMD EPYC).", "Our DFT code, r²SCAN DFPT permittivity and Born charges with their ground state (8 atoms, 75 k-points): 9.6 min on 4 vCPUs (AMD EPYC 9R45).", "Our DFT code, r²SCAN DFPT Γ-point phonons with their ground state (8 atoms, 75 k-points): 12 min on 16 vCPUs (AMD EPYC).", "pydefect, finite-size charge corrections, 28 runs: 2 to 3 s each on 4 vCPUs, summing to 57 s.", "Its runs, timed or not, include those on the perfect crystal, and the semilocal search for the defect's structures."]}}